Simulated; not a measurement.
{"formula": "Na4Fe2O5", "space_group": "P2_1/c", "property": "effective masses", "method": {"name": "r²SCAN+U without spin–orbit coupling or phonons, as the bare bands' conductivity masses, averaged over each edge's carriers at 300 K", "program": "The DFT code and BoltzTraP2 26.3.1"}, "notes": ["A carrier's mass is the harmonic mean over directions.", "The distance to the next band is the least at one k-point, among the states within 0.1 eV of the edge.", "The moments are held in their order, which a real crystal may have lost at 300 K. Another order, even of nearly the same energy, can halve or double a heavy mass.", "These masses can depend strongly on the U, and with the same U two codes differed by a quarter in one of our tests. Real carriers in such a crystal may hop as small polarons, which are left out.", "Coordinates of k are in the reciprocal axes of the conventional cell.", "The remaining notes are on the crystal's structure and ground state.", "In our tests on oxides, the gap in r²SCAN with a U missed measured ones by 0.5 eV on average, and was about as often too wide as too narrow.", "r²SCAN+U can choose the wrong magnetic order, or give one to a crystal that really has none."], "caution": "Some of these results are doubtful; see the notes after them.", "structure": {"cell": {"a": 9.084, "b": 5.669, "c": 12.959, "beta": 118.18}, "sites": [["Na", "4e", 0.1064, 0.1142, 0.1239], ["Na", "4e", 0.2006, 0.5924, 0.0382], ["Na", "4e", 0.3038, 0.0732, 0.9647], ["Na", "4e", 0.3717, 0.6196, 0.8669], ["Fe", "4e", 0.0416, 0.6144, 0.1987], ["Fe", "4e", 0.4557, 0.1589, 0.797], ["O", "4e", 0.0513, 0.2398, 0.9447], ["O", "4e", 0.0807, 0.6697, 0.8213], ["O", "4e", 0.2573, 0.5123, 0.241], ["O", "4e", 0.3903, 0.0645, 0.2025], ["O", "4e", 0.4676, 0.7396, 0.0519]], "relaxed_in": "r²SCAN+U (U = 2.5 eV on Fe)", "starting_structure": "a measured one from the Crystallography Open Database"}, "values": {"electron_mass_mₑ": 0.77, "electron_masses_by_direction_mₑ": {"at 4° from the normal to the bc plane": 0.69, "along b": 0.79, "at 4° from c": 0.85}, "electron_density_of_states_mass_mₑ": 0.73, "effective_density_of_conduction_states_at_300_K_per_cm3": 1.6e+19, "conduction_bottom_at": "Γ", "distance_to_the_next_conduction_band_of_its_spin_eV": 0.25, "hole_mass_mₑ": 4.8, "hole_masses_by_direction_mₑ": {"along b": 2.4, "at 14° from c": 6.6, "at 14° from the normal to the bc plane": 22}, "hole_density_of_states_mass_mₑ": 4.5, "effective_density_of_valence_states_at_300_K_per_cm3": 2.4e+20, "valence_top_at": "zone-boundary point k = (0, 0.5, 0)", "distance_to_the_next_valence_band_of_its_spin_eV": 0.0}, "ground_state": {"method": "r²SCAN+U", "program": "dft", "energy_above_hull_meV_per_atom": 9, "magnetic_order": "antiferromagnetic"}, "notes_on_the_results": {"on_the_method": {"known_error": "We have no test on magnets or on bands as narrow as its holes', whose masses depend strongly on the functional and the U, and whose real carriers often hop as small polarons."}}, "run_times": {"this_property": ["r²SCAN+U single point with band energies, 5 runs (44 atoms, 72 k-points, spin-polarised): from 94 s (bands at 33 k-points) to 8.1 min (bands at 320 k-points) on 16 vCPUs (AMD EPYC), summing to 27 min.", "BoltzTraP2, band interpolation and Boltzmann transport (44 atoms, 20 bands, 377 irreducible k-points): 6 s on 4 vCPUs (Intel Xeon).", "Together these used 7.1 vCPU-hours."]}}